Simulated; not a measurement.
{"film": "amorphous In–Zn oxide (In:Zn = 1:1)", "defect": "an oxygen vacancy", "method": "Plane-wave PAW DFT in VASP 6.6.1, with the potentials In_d, Ga_d_GW, Zn, O and H, at 450 eV, in a periodic amorphous cell of about 72 metal atoms, made self-consistent at the one k-point (¼, ¼, ¼). Each run begins with a rough one in PBEsol, which in a charged cell gives a BRMIX warning, as it starts from neutral atoms. Every run is a single point at a structure that r²SCAN relaxed in our DFT code, in a cell that a learned potential had quenched. A defect's structure is a minimum from a search about one site. It needn't be the lowest there, nor its charge the stable one. The cell has one defect for about 100 O, and a uniform background cancels any charge. Its O are matched to the perfect film's by the least movement, which also names any vacant site, and a distance from the defect is from the nearest of that site and its H. r²SCAN and LAK are meta-GGAs, and HSE06 is a screened hybrid. A shift is a core electron's binding energy, as XPS sees it, less its element's mean in the perfect cell. An initial-state shift has no hole, and is that of the depth of r²SCAN's 1s level, for the metals too. A shift with the hole comes from the cost in total energy of taking an electron from one atom's O 1s, In 3d, Ga 2p or Zn 2p shell and out of the cell, while the valence electrons relax, without spin, and the atoms and the other core electrons are held. That cost less the 1s level's depth is set against its mean over eight O, or two atoms of that metal, drawn at random from the perfect cell, and the difference is added to the initial-state shift. A defect's cell is aligned with the perfect one on the levels of the half of the atoms that lie furthest from the defect. The atoms described are any hydroxyl's O, the nearest metal to any H on metal and, where electrons are trapped, the nearby metal or pair of metals whose spheres gain most s electrons in r²SCAN. Beside an H, those must also match the metals that hold the electrons in our DFT code. If that leaves no O or no metal, the most changed one is added, which is that within 4 Å whose 1s level the defect moves most, up or down. In, Ga and Zn count as bonded to O within 2.65, 2.35 and 2.5 Å, and to H within 2.45, 2.2 and 2.25, and H to O within 1.3.", "film's_making": "The film is modelled by 7 cubic, periodic and stoichiometric cells of 162 atoms, with no surface and no hydrogen of their own. A learned potential cooled each from a melt, at 10 K/ps from 1,900 to 700 K, at no pressure. 5 more of this film's cells were dropped for beginning to crystallise. r²SCAN relaxed the cells to zero pressure, though a cube keeps a shear stress of about 1 GPa, and aged them: it put a vacancy (neutral, and +2) or a proton at each O, or a hydride beside each metal atom, relaxed, undid that and relaxed again, and kept any form that was over 0.04 eV lower with no O–O or metal–metal bond. A wider search can still find lower ones. A sputtered or ALD film isn't made so, and its structure may differ.", "known_errors": "An initial-state shift can have the wrong sign beside a defect: in our first 450 or so defects, r²SCAN's hole added 0.4 to 1.0 eV at a hydroxyl, and took 0.3 to 1.0 eV from a metal with trapped electrons, 0.2 ± 0.1 from a hydride's metal and 0.1 ± 0.2 from an O beside a vacancy. Beside a charged defect that was alone, with no free carriers, the shifts would be roughly 0.2 eV higher for each positive charge and lower for each negative one, which can be 100% of them, and that isn't added. The few drawn atoms leave the zero of the shifts with a hole unsure by about 0.04 eV, or 8% of a shift of 0.5 eV. In five defects' cells, a cutoff of 600 eV or four k-points moved r²SCAN's shifts by at most 0.01 eV, or 2% of their mean size. Between gases, such shifts were within about 5% of those of PySCF with all electrons, though each metal had only two or three gases. No larger cell was tried, and no second code has repeated a film.", "lab_check": "Against hydroxyls' measured O 1s shifts in eight crystalline hydroxides and oxyhydroxides, r²SCAN's were 14% (0.16 eV) off on average, mostly too small, which passes our bar of 25%. LAK's and HSE06's were 12% off. In amorphous InGaZnO₄, ZnGa₂O₄ and ZnAl₂O₄, seven separations of O 1s from a metal's line, less the same in that metal's own oxide, were 92% (0.23 eV) off in r²SCAN, which misses that bar, though the sources themselves scatter by 0.1 to 0.3 eV. The shifts of metal–metal bonds in GaSe and InSe had the right sign and were 33% too small, but are too few for a test. No shift at a vacancy or a hydride was checked.", "series": "XPS shifts: oxygen vacancies in amorphous In–Zn oxide (In:Zn = 1:1)", "cell": {"name": "cell 1, site 74", "atoms_with_no_defect": "In36 Zn36 O90", "side_Å": 12.82, "film's_density_g/cm³": 6.32}, "charge": "0", "metals_about_the_vacant_site_in_the_perfect_film": "In2Zn", "atoms_within_4_Å_of_the_defect_or_described_below,_by_their_numbers_in_this_cell,_xyz_in_Å": "the vacant site: 0.00 0.00 0.00; In 10: 0.24 0.79 1.53; Zn 61: -1.55 0.59 -1.12; In 20: 1.45 -0.39 -1.60; O 91: -0.16 0.44 -2.63; O 90: -2.57 -0.98 -0.75; O 148: 0.05 -2.16 -1.94; O 74: -1.06 2.62 -1.05; O 122: 2.31 -1.97 -0.40; In 30: 0.43 -3.10 -0.11; O 81: 2.71 1.18 -1.25; O 139: 0.11 -2.66 1.81; O 143: -2.50 0.82 1.91; O 106: -0.38 2.90 1.87; O 142: 2.31 1.79 1.93; O 115: 0.91 -0.06 3.64; Zn 36: 3.51 1.34 0.49; In 26: -3.68 -0.88 0.99; Zn 44: -2.38 2.75 1.53; Zn 48: 1.14 -1.93 3.26; In 18: -2.06 -2.47 -2.30", "about_this_form": ["In r²SCAN this form's highest filled level lies 0.3 to 0.7 eV under the conduction edge. "], "atoms": [{"line": "O 1s of atom 115", "is": "the most changed O within 4 Å", "neighbours_(and_how_many_O_each_metal_has)": "Zn at 1.92 Å (4 O), In at 2.18 Å (6 O), In at 2.23 Å (5 O), In at 2.38 Å (3 O)", "from_the_defect_Å": 3.76, "in_the_perfect_film": "Zn at 1.93 Å (4 O), In at 2.18 Å (5 O), In at 2.21 Å (6 O), In at 2.30 Å (5 O)", "moved_from_there_Å": 0.07, "initial-state_shift_in_r²SCAN_eV": 0.29, "of_which_the_change_from_the_perfect_film_eV": -0.3, "shift_with_the_hole_eV": {"r²SCAN": 0.06, "LAK": 0.06, "HSE06": 0.03}}, {"line": "In 3d of atom 10", "is": "a metal with a share of the trapped electrons", "neighbours": "O at 2.22, 2.33 and 2.38 Å; nearest metal Zn at 3.20 Å", "from_the_defect_Å": 1.74, "in_the_perfect_film": "O at 2.02, 2.15, 2.18, 2.24 and 2.30 Å; nearest metal Zn at 3.10 Å", "moved_from_there_Å": 0.35, "s_electrons_gained_in_r²SCAN": 0.26, "initial-state_shift_in_r²SCAN_eV": 0.51, "of_which_the_change_from_the_perfect_film_eV": 0.19, "shift_with_the_hole_eV": {"r²SCAN": -0.13, "LAK": -0.09, "HSE06": -0.18}}], "other_atoms_within_4_Å": {"columns": "the atom (and its neighbours), its distance from the defect in Å, its initial-state shift in r²SCAN, and the change in that from the perfect film, in eV", "rows": ["Zn 61 (4 O) 2.00 0.30 0.47", "In 20 (5 O, was 6 O) 2.20 -0.10 0.54", "O 91 (In2Zn2) 2.68 -0.22 0.23", "O 90 (In2Zn) 2.86 -0.20 0.12", "O 148 (In3Zn) 2.91 0.10 0.16", "O 74 (In2Zn) 3.01 -0.11 0.07", "O 122 (In3Zn) 3.06 0.04 0.21", "In 30 (5 O) 3.13 -0.10 0.07", "O 81 (InZn2) 3.21 -0.19 0.17", "O 139 (InZn2) 3.22 -0.30 0.04", "O 143 (In2Zn) 3.25 -0.06 -0.20", "O 106 (In3Zn, was In2Zn2) 3.47 0.19 -0.15", "O 142 (In2Zn2) 3.50 0.39 -0.15", "Zn 36 (4 O) 3.79 -0.03 0.05", "In 26 (5 O, was 4 O) 3.92 0.22 -0.11", "Zn 44 (4 O) 3.94 0.24 -0.14", "Zn 48 (4 O) 3.96 -0.28 -0.03", "In 18 (6 O) 3.96 -0.21 0.12"]}, "initial-state_shifts_in_r²SCAN_of_the_cell's_89_O": {"mean_change_from_the_perfect_film_of_the_11_within_4_Å_eV": 0.02, "greatest_eV": {"here": 0.61, "at_the_same_sites_in_the_perfect_film": 0.59}, "number_over_+0.8_eV": {"here": 0, "at_the_same_sites_in_the_perfect_film": 0}}, "mean_seconds_for_one_hole_on_16_vCPUs,_with_the_last_two_starting_from_r²SCAN's_orbitals": {"the start in PBEsol": 196, "r²SCAN": 416, "LAK": 448, "HSE06": 1486}, "run_times": ["r²SCAN ground state, with core levels and field gradients, in VASP, 2 runs (161 to 162 atoms): 483 to 546 s each on 16 vCPUs (Intel Xeon).", "single points with a core hole in r²SCAN, then LAK, then HSE06, in VASP, 2 runs (161 atoms): 2,396 to 2,698 s each on 16 vCPUs (AMD EPYC, Intel Xeon).", "LAK ground state, with core levels and field gradients, in VASP (161 atoms): 633 s on 16 vCPUs (Intel Xeon).", "HSE06 ground state, with core levels and field gradients, in VASP (161 atoms): 2,942 s on 16 vCPUs (AMD EPYC)."]}